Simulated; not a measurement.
{"formula": "AgMg2AlSe4", "space_group": "I-42m", "property": "point defect", "of": {"defect": "Mg vacancy"}, "method": {"name": "HSE06 supercell at one k-point, with the atoms held where r²SCAN+rVV10 left them after a search in PBEsol, and corrected for its size", "program": "VASP 6.6.1, with our DFT code for the band gap and the permittivities, and pydefect 0.10.1 for the correction", "known_error": "This sort of defect wasn't checked systematically, but donors' levels deeper than 0.1 eV were 0.3 eV from measured ones on average, and anion vacancies' 0.5 eV; it binds localised holes less deeply than our study in r²SCAN, by up to 2 eV in the widest gaps."}, "notes": ["Charges from +4 to −2 were calculated, in a supercell of 48 atoms whose images lie 11.0 Å apart. There, at one mean-value k-point, away from Γ, VASP relaxed 27 defect structures with PBEsol, and then, with r²SCAN+rVV10, the best at each charge that the defect held. A relaxation stops, often at its first step in the second functional, once it is predicted to gain under 4 meV more in the first or 8 meV in the second, and that gain is counted. One that runs out of steps may have up to 50 meV left. The size correction (after Kumagai and Oba) uses a static permittivity of 7.2 to 7.4 by axis.", "At a charge of 0 or above, the vacancy's holes can bond the anions around it in many ways. So further starting structures brought those anions together, or moved one towards the empty site. The most promising new structures, if any, were also relaxed in r²SCAN+rVV10, and count where it finds them clearly lower. A still lower one isn't ruled out.", "The remaining notes are on the crystal's structure and ground state.", "r²SCAN+rVV10 puts Cu's and Ag's filled d levels too high, so such a compound's gap is typically 0.6 to 1.1 eV too narrow, and can close."], "caution": "Some of these results are doubtful; see the notes after them.", "values": {"host_band_gap_eV": 2.91, "stable_charges": [2, 0, -1, -2], "further_charges_may_be_stable": true, "transition_levels": [{"charges": "+2/0", "above_valence_band_eV": 0.47, "below_conduction_band_eV": 2.44}, {"charges": "0/-1", "above_valence_band_eV": 0.61, "below_conduction_band_eV": 2.29}, {"charges": "-1/-2", "above_valence_band_eV": 1.16, "below_conduction_band_eV": 1.75}]}, "structure": {"cell": {"a": 5.972, "c": 11.287}, "sites": [["Ag", "2a", 0, 0, 0], ["Mg", "4d", 0, 0.5, 0.25], ["Al", "2b", 0, 0, 0.5], ["Se", "8i", 0.2305, 0.2305, 0.3775]], "relaxed_in": "r²SCAN+rVV10", "starting_structure": "a calculated one from the Alexandria database"}, "ground_state": {"method": "r²SCAN+rVV10", "program": "our DFT code", "energy_above_hull_meV_per_atom": 10, "magnetic_order": "none"}, "notes_on_the_results": {"notes": ["VASP then ran HSE06 on seven of the defect's structures and on the perfect cell, with the atoms held. Those are the states that were stable in r²SCAN or might become so, and the hybrid hasn't tested any other charge. The valence-band top is the perfect cell's highest level, moved by r²SCAN's step from its k-point to the true top, and the gap of 2.9 eV is HSE06's by our DFT code.", "As the Fermi level rises through the gap, the defect's charge goes from +2 to 0, then −1, then −2. (+2/0) lies 0.47 eV above the valence-band top and 2.44 eV below the conduction-band bottom. It takes more than one electron at once (negative U), and there the charge +1 lies 0.39 eV higher. (0/−1) lies 0.61 eV above the valence-band top and 2.29 eV below the conduction-band bottom. (−1/−2) lies 1.16 eV above the valence-band top and 1.75 eV below the conduction-band bottom.", "Counting from the valence-band top, the study from r²SCAN+rVV10's energies, in the same gap, has (+2/0) at 0.13 eV; (0/−1) unsettled at 0.66 eV; (−1/−2) at 1.48 eV. That study's energy at a charge of −1 isn't plain r²SCAN's, whose self-interaction tends to spread a carrier. The trapped hole's energy is taken from its orbital, as calculated in the same structure without that carrier. Not all of that study's levels are settled.", "At a charge of −2, its 4 nearest Se (at first 2.56 Å away) move about 0.15 Å inwards. At a charge of −1, with one unpaired electron and 46% of the atoms' spin on one Se, its 4 nearest Se (at first 2.56 Å away) move by up to 0.1 Å outwards and 0.2 Å inwards. At a charge of 0, with two unpaired electrons and 54% of the atoms' spin on four Se, its 4 nearest Se (at first 2.56 Å away) move about 0.1 Å inwards. At a charge of +2, one Se atom nearby moves 3.2 Å, into the empty site, and then has 3 Se at 2.52 to 2.70 Å.", "With self-interaction taken out, the study in r²SCAN traps a hole 1.48 eV from the valence-band top, at a charge of −1. Methods can differ by half an eV or more on such a carrier, even on one structure.", "Each charge's spin was chosen at a k-point that splits degenerate levels, and in PBEsol unless another came close there, so a higher one may be the true one. At a charge of +2 it has in effect become Se on Mg's site beside a vacancy of Se. No barrier to that change was calculated, so a plain vacancy may persist, with other levels. Only the nearest neighbours are listed, so longer bonds may be left out.", "The study in r²SCAN has these doubts, which the hybrid hasn't tested. With the Fermi level at the valence-band top, Al on Mg's site and a distant vacancy of Al together cost 0.8 eV less, so there this vacancy may turn into such a pair.", "HSE06 often makes so wide a gap too narrow, by a few tenths of an eV or, in the widest, by over 2 eV, so levels may lie further from one edge or both than is given, and one just inside the true gap may be missed."]}, "run_times": {"this_property": ["Our DFT code, r²SCAN single point, 2 runs (8 atoms): 6 s (75 k-points) and 15 s (200 k-points) on 4 vCPUs (Intel Xeon).", "Our DFT code, r²SCAN single point with band energies, 3 runs (8 atoms): from 6 s (75 k-points, bands at 10 k-points) to 13 s (75 k-points, bands at 50 k-points) on 4 vCPUs (Intel Xeon), summing to 28 s.", "Our DFT code, HSE06 single point with band energies (8 atoms, 75 k-points, bands at 1 k-point): 47 s on 16 vCPUs (AMD EPYC).", "Our DFT code, r²SCAN DFPT Γ-point phonons, permittivity and Born charges with their ground state (8 atoms, 75 k-points, further k-points of its own for the field's response): 67 s on 4 vCPUs (Intel Xeon 6975P-C).", "pydefect, finite-size charge corrections, 38 runs: 2 to 4 s each on 4 vCPUs, summing to 1.8 min.", "Its runs, timed or not, include those on the perfect crystal, and the semilocal search for the defect's structures."]}}